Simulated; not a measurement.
{"formula": "CsYBeTe3", "space_group": "Cmcm", "property": "band gap", "method": {"name": "HSE06, without phonons or spin–orbit coupling, but for the values that name the coupling", "program": "dft", "known_error": "In our tests on 150 semiconductors to which it gave 1 to 4 eV, HSE06 missed the measured gap by 0.3 eV on average, and was up to about 1 eV too narrow in ionic ones."}, "notes": ["The change that spin–orbit coupling makes to the gap is from HSE06 made self-consistent with it.", "In our tests on 16 gaps under 4 eV, HSE06 with the coupling was 0.2 eV narrower than measured on average, and it can be 1 eV narrower in an ionic crystal.", "Coordinates of k are in the reciprocal axes of the conventional cell."], "values": {"band_gap_eV": 1.99, "gap_type": "indirect", "valence_top_at": "Γ", "conduction_bottom_at": "zone-boundary point k = (0, 1, 0)", "least_direct_gap_eV": 2.1, "least_direct_gap_at": "zone-boundary point k = (0, 1, 0)", "band_gap_with_spin_orbit_eV": 1.77, "least_direct_gap_with_spin_orbit_eV": 1.9}, "structure": {"cell": {"a": 4.289, "b": 16.771, "c": 11.559}, "sites": [["Cs", "4c", 0, 0.2613, 0.25], ["Y", "4a", 0, 0, 0], ["Be", "4c", 0, 0.5406, 0.25], ["Te", "4c", 0, 0.9483, 0.25], ["Te", "8f", 0, 0.3796, 0.5707]], "relaxed_in": "r²SCAN+rVV10", "starting_structure": "a calculated one, made by putting other elements into a structure from the Materials Project or the Crystallography Open Database and relaxing it with the learned potential PET-OMat"}, "ground_state": {"method": "r²SCAN+rVV10", "program": "dft", "energy_above_hull_meV_per_atom": 24, "band_gap_eV": 1.63, "band_gap_with_spin_orbit_eV": 1.44, "magnetic_order": "none"}, "run_times": {"this_property": ["HSE06 single point with band energies, 2 runs (12 atoms): 10 s (10 k-points, bands at 1 k-point) and 19 s (24 k-points, bands at 3 k-points) on 16 vCPUs.", "HSE06+SOC single point with band energies (12 atoms, 10 k-points, bands at 1 k-point): 34 s on 32 vCPUs (AMD EPYC).", "Together these used 26 vCPU-minutes."]}}